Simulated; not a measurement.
{"film": "amorphous In–Zn oxide (In:Zn = 1:5)", "defect": "an added O₂ molecule", "series": "O₂ molecules in amorphous In–Zn oxide (In:Zn = 1:5), from site to site", "method": "Plane-wave PAW DFT in our DFT code, at the one k-point (¼, ¼, ¼) and at the film's own fixed lattice. r²SCAN found the structures, with the middle of a smooth cutoff at 330 eV in the searches and then at 540 eV. HSE06, DD-PBE0 and HISS are single points at those structures, at 510 eV. DD-PBE0 has 1/ε∞ = 0.253 of exact exchange, by the film's calculated ε∞, and HISS is a double range-separated hybrid. An even number of electrons was relaxed without spin, and then tested for a lower magnetic state in r²SCAN, but not in the hybrids. \"HSE06, relaxed\" is no single point, but has each structure converged again in HSE06. At each charge DFT relaxed starting structures about the site. Where a first round of those gave a form of the wanted sort, with an even number of electrons, a learned potential proposed more. The lowest form of that sort was taken, which needn't be the lowest in the cell. Where hops were searched, it then settled, step by step, into any lower minimum that it reaches with its charge kept, either over less than 0.2 eV or, if that minimum is no hop away, by a way no higher than its lowest hop. The film wasn't annealed about it. The two added O stay bonded: as a molecule at 0, a superoxide at −1 and a peroxide at −2. Unlike other even forms, the molecule was relaxed with spin, as a triplet, and has to keep at least 1.4 of its spin of 2 on its own atoms. Two separate added O may lie lower, and so may the charge −4, as two oxide ions. The first starts lay within about 3.5 Å of the chosen O, and were followed wherever they relaxed to. No dispersion correction was added, which would lower a molecule's energy in the film. Its turning and rattling are treated as harmonic vibrations, which is crude in a wide void. A hop moves the defect by over 1.5 Å, or changes which anions are bonded to each other. It keeps its charge all the way, and in r²SCAN has a barrier back of at least 0.15 eV. Ways on which the charge leaves for a band weren't aimed at, and don't count. A hop may only cross the void that it's in, and leaving that can take several times as much, so the lowest doesn't show how mobile it is. It starts beside its cell's widest void, so the barriers to leaving that are probably higher than those between narrower places. Only the triplet's moves to other voids were aimed at, and at most sites only to those in which the molecule has at least 1.6 of its spin. That shuts out narrow voids, and any where it shares its spin with the film's O. A way counts if it keeps 1.4 at every minimum, though it may have less at a saddle. Splitting, or bonding to the film's O as a singlet, may be easier. A hop's barrier is r²SCAN's highest saddle over the start, with no zero-point energy or correction for images. Where it has several, those within 0.1 eV of that one were tested too, and some lower ones, as where its prefactor is large. Its rate adds the waiting time over any of them that lengthens the wait by a quarter or more in some method. An untested one may still be the slowest. A rate is along that one way, and counts no time in any minimum but the start. A hop's end may fall further. A single hop may be undone, so these aren't the activation energies of diffusion. Climbing-image nudged elastic bands (NEBs) ran towards the likeliest neighbouring minima. A saddle was sought at each hump, and any that converged was relaxed down both sides, until saddles, or NEBs with no hump, joined the two ends, or a few rounds had run. The lowest hops found are given, with each sort of end in turn. Rates are from harmonic transition-state theory with quantum modes and no thermal expansion, times Skodje and Truhlar's tunnelling factor for a parabolic barrier. A prefactor is one saddle's rate divided by exp(−barrier/kT), so it includes the zero-point energy, which the barrier leaves out. Every method's rate has r²SCAN's prefactor, in which any other mode within 15 cm⁻¹ of zero counts as 15. The modes are the whole cell's, at the lower cutoff. Structures and charges are r²SCAN's. A way that was still unjoined after a few rounds of NEBs was dropped, unless those put it under every joined hop, in which case more were run. In, Ga and Zn count as bonded to O, F or N within 2.65, 2.35 and 2.5 Å, and to Cl within 0.35 more. Two anions are bonded within 2.1 Å, or 2.3 with Cl. A metal's count of O leaves out an added O₂. Its bond to O is broken or made if it passes that length by 0.15 Å on both sides.", "film's_making": "The film is modelled by 6 cubic, periodic and stoichiometric cells of 150 atoms, with no surface and no hydrogen of their own. A learned potential cooled each from a melt, at 30 K/ps from 1,900 to 700 K, at no pressure. Most compositions were cooled more slowly, but those like this one then tend to crystallise. 2 more of this film's cells were dropped for beginning to crystallise. r²SCAN relaxed the cells to zero pressure, though a cube keeps a shear stress of about 1 GPa, and aged them: it put a vacancy (neutral, and +2) or a proton at each O, or a hydride beside each metal atom, relaxed, undid that and relaxed again, and kept any form that was over 0.04 eV lower with no O–O or metal–metal bond. A wider search can still find lower ones. A sputtered or ALD film isn't made so, and its structure may differ.", "known_errors": "At 14 sites of seven such defects in two compositions, r²SCAN's search was repeated with about twice the starts and paths. Two, of F and Cl in an O's place, found lower starts and hadn't ended. Of the others' 14 lowest barriers, eight stayed within 0.05 eV, and six fell, by 3 to 23%, so a lower hop is often missed. Converged again in cells four times as large, in r²SCAN at the lower cutoff, 13 barriers moved by 0.06 eV (root mean square; 4% of their mean), and one of them by about 20%. Another, which moves 26 atoms, didn't converge there. At the same structures, 94 r²SCAN barriers, none of them O₂'s, differed in VASP by 0.05 eV (root mean square; 4% of their mean), and the oxide ion's by 9%. Against the RPA at the same structures, 131 barriers of F, Cl, N₂ and the oxide ion differed by 8% in r²SCAN, 4% in HSE06, 5% in DD-PBE0 and 14% in HISS (root mean squares, over their mean of 1.3 eV). These defects' prefactors weren't tested, and nor was the harmonic approximation.", "lab_check": "We know of no measured barrier or rate that is surely this defect's, so these values are unchecked.", "cell": {"atoms": "In12 Zn60 O78", "side_Å": 12.24, "film's_density_g/cm³": 5.92}, "site": "cell 2, site 92, an O that was chosen beside its cell's widest void", "charges": [{"charge": "0", "start": {"it_is": "a triplet O₂ molecule", "bonds": ["O–O at 1.242 Å"], "its_anions": [{"atom": "O", "its_metals_(and_how_many_O_each_has)": "Zn at 2.33 Å (4 O), Zn at 2.38 Å (4 O), Zn at 2.41 Å (4 O)", "Bader_charge_e": -0.21, "spin": 0.72}, {"atom": "O", "its_metals_(and_how_many_O_each_has)": "Zn at 2.23 Å (4 O), Zn at 2.45 Å (4 O)", "Bader_charge_e": -0.19, "spin": 0.72}]}, "other_charges'_lowest_forms,_with_electrons_at_the_conduction_edge": {"−1": {"away_Å": 0.2, "over_this_start,_with_that_move_but_no_barrier_eV": {"r²SCAN": -0.49, "HSE06": -0.97, "DD-PBE0": -1.3, "HISS": -1.58, "HSE06, relaxed": -0.92}}, "−2": {"away_Å": 0.7, "over_this_start,_with_that_move_but_no_barrier_eV": {"r²SCAN": -0.45, "HSE06": -1.17, "DD-PBE0": -1.82, "HISS": -2.22, "HSE06, relaxed": -1.12}}}, "search": "12 relaxations at neighbouring places, 9 NEBs and 12 saddles, some of which may be the same", "hops": [{"hop": "O₂ moves to another place", "its_move_Å": 3.92, "saddles_on_the_way": 1, "film's_change": {"furthest_move": "O by 4.01 Å", "move_over_0.5_Å": "2 O", "bonds_broken": "1 Zn–O"}, "saddle": {"its_unstable_mode_moves_most": "O", "bonds": ["O–O at 1.249 Å"], "its_anions": [{"atom": "O", "its_metals_(and_how_many_O_each_has)": "Zn at 2.13 Å (4 O), Zn at 2.36 Å (4 O), Zn at 2.43 Å (4 O)", "Bader_charge_e": -0.2, "spin": 0.73}, {"atom": "O", "its_metals_(and_how_many_O_each_has)": "Zn at 2.13 Å (5 O), Zn at 2.43 Å (4 O)", "Bader_charge_e": -0.15, "spin": 0.77}], "moving_O's_metals": "Zn at 2.13 Å (4 O), Zn at 2.36 Å (4 O), Zn at 2.43 Å (4 O)", "atoms_within_3.5_Å_of_the_moving_O_xyz": "O 0.00 0.00 0.00; O -0.41 0.66 0.98; Zn 1.84 1.06 0.14; Zn 0.66 -2.11 0.82; O -2.36 -0.07 -0.18; O 1.78 -0.55 1.47; Zn -1.50 1.38 -1.31; O 0.27 2.19 -1.13; Zn -1.98 -0.44 1.93; O -0.28 -2.65 -0.88; In -1.95 -1.67 -1.59; O -0.76 -2.15 2.15; O -1.39 -0.05 -2.85; O 2.67 0.71 -1.60; O 1.60 2.70 1.26", "imaginary_wavenumber_cm⁻¹": 97}, "end": {"it_is": "a triplet O₂ molecule", "bonds": ["O–O at 1.242 Å"], "its_anions": [{"atom": "O", "its_metals_(and_how_many_O_each_has)": "Zn at 2.24 Å (4 O), Zn at 2.36 Å (5 O)", "Bader_charge_e": -0.2, "spin": 0.71}, {"atom": "O", "its_metals_(and_how_many_O_each_has)": "Zn at 2.13 Å (4 O), Zn at 2.48 Å (4 O)", "Bader_charge_e": -0.19, "spin": 0.73}]}, "end_over_the_start_eV": {"r²SCAN": 0.38, "HSE06": 0.35, "DD-PBE0": 0.34, "HISS": 0.3}, "barrier_eV": {"r²SCAN": 1.33, "HSE06": 1.33, "DD-PBE0": 1.33, "HISS": 1.33, "HSE06, relaxed": 1.32}, "barrier's_range_across_methods": {"eV": 0.02, "percent_of_their_mean": 1}, "zero-point_change_eV": -0.01, "rates": {"100 °C": {"prefactor_THz": 14.0, "log10_of_the_rate_per_second": {"r²SCAN": -4.8, "HSE06": -4.8, "DD-PBE0": -4.8, "HISS": -4.9, "HSE06, relaxed": -4.6}, "range_in_decades": 0.3}, "250 °C": {"prefactor_THz": 14.0, "log10_of_the_rate_per_second": {"r²SCAN": 0.3, "HSE06": 0.3, "DD-PBE0": 0.4, "HISS": 0.3, "HSE06, relaxed": 0.5}, "range_in_decades": 0.2}, "400 °C": {"prefactor_THz": 14.0, "log10_of_the_rate_per_second": {"r²SCAN": 3.2, "HSE06": 3.2, "DD-PBE0": 3.2, "HISS": 3.2, "HSE06, relaxed": 3.3}, "range_in_decades": 0.1}}, "notes": ["At the end, relaxing in HSE06 led to another structure, with a move of 1.4 Å, so that has no value."]}], "notes": ["In r²SCAN, HSE06, DD-PBE0, HISS and relaxed HSE06, another charge's lowest form lies under the top of every hop that was found, so it may sooner change its charge in a film that has free electrons. Doing so in place may take more."]}], "note_on_the_runs": "A run of rough relaxations has up to four, with the time of all and the steps of the longest.", "run_times": ["rough r²SCAN relaxations of a search, in our DFT code, 3 runs (152 atoms): 640 to 1,372 s each on 8 vCPUs (Intel Xeon).", "rough r²SCAN bands, with their saddles and descents, in our DFT code, 9 runs (152 atoms): 359 to 5,100 s each on 8 vCPUs (AMD EPYC, Intel Xeon).", "r²SCAN saddle search and single point, in our DFT code (152 atoms): 951 s on 16 vCPUs (Intel Xeon).", "single points in HSE06, DD-PBE0, HISS, with the search for lower states, in our DFT code, 2 runs (152 atoms): 313 s each on one H100.", "HSE06 saddle search and single point, in our DFT code (152 atoms): 111 s on one H100.", "r²SCAN relaxation and single point, in our DFT code (152 atoms): 944 s on 16 vCPUs (Intel Xeon).", "HSE06 relaxation and single point, in our DFT code (152 atoms): 104 s on one H100.", "the whole cell's rough r²SCAN force constants, by finite differences, in our DFT code, 2 runs (152 atoms): 269 to 282 s each on one H100."]}